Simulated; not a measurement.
{"formula": "Ba2PtBi6", "space_group": "P-3m1", "property": "Bader charges", "method": {"name": "r²SCAN+rVV10, with Bader's analysis of the density", "program": "our DFT code", "known_error": "In our tests on over 100 crystals, our DFT code's and VASP's mean charges of an element differed by 0.01 e in the median, and by about 0.3 e at most, in perchlorates, where our DFT code's match a calculation with all the electrons."}, "notes": ["A Bader charge is not an oxidation state: in a salt it's usually smaller, and in an alloy it also counts how the atoms share the space.", "Our own script averages the atoms' charges, and gives any maximum of the density on a bond between two like atoms of a non-metal or metalloid to those atoms.", "Electrons between the atoms, as in an electride, count as an atom's unless the density has a maximum there.", "The values leave out spin–orbit coupling."], "structure": {"cell": {"a": 7.263, "c": 6.29}, "sites": [["Ba", "2d", "1/3", "2/3", 0.2138], ["Pt", "1a", 0, 0, 0], ["Bi", "6i", 0.1728, 0.8272, 0.7127]], "relaxed_in": "r²SCAN+rVV10", "starting_structure": "a calculated one from the Alexandria database"}, "values": {"mean_charges_e": {"Ba": 1.21, "Pt": -0.88, "Bi": -0.26}, "mean_basin_volumes_Å3": {"Ba": 28.0, "Pt": 25.0, "Bi": 34.4}}, "ground_state": {"method": "r²SCAN+rVV10", "program": "our DFT code", "energy_above_hull_meV_per_atom": 97, "magnetic_order": "none"}, "run_times": {"this_property": ["Our DFT code, r²SCAN+rVV10 single point with Bader charges (9 atoms, 384 k-points): 15 s on 16 vCPUs (AMD EPYC)."]}}